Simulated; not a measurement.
{"formula": "Ca2PtAu3Ga4", "space_group": "P-4m2", "property": "relaxed structure and formation energy", "method": {"name": "r²SCAN", "program": "our DFT code", "known_error": "On alloys and other crystals with few anions or none in our tests, it missed measured formation enthalpies by 0.05 eV per atom and volumes by 1.5% on average. Its competing phases and elements may have used any of our builds. Put on one zero, their energies agreed within 0.13 meV per atom in nine of ten, but about one magnetic run in fifty ended in another state."}, "notes": ["The values with spin–orbit coupling rest on a further run, with no atom moved. All the others leave it out. In our tests on six compounds, our DFT code and VASP differed by 0.01 eV per atom on average in the coupling's effect on the formation energy.", "The hull is built from a list of measured and predicted phases of these elements, in the same method. Most of those were relaxed by a learned potential and then loosely by DFT, which in a few left the potential's cell as it was.", "In our tests the cohesive energies of 22 transition metals missed by 0.4 eV per atom on average, and a compound carries its elements' errors in proportion.", "The states at the Fermi level are averaged over about 0.1 eV.", "A label such as Au1 counts that element's sites, in the structure's order.", "The formation energy is relative to fcc Ca, fcc Pt, fcc Au and α-Ga.", "Our list of phases has no other structure of this formula, so none was compared."], "values": {"formation_energy_eV_per_atom": -0.677, "energy_above_hull_meV_per_atom": 21, "cohesive_energy_eV_per_atom": 3.82, "band_gap_eV": 0.0, "states_at_fermi_level_per_eV_per_atom": 0.38, "unenhanced_sommerfeld_coefficient_mJ_per_K2_per_mol_of_atoms": 0.91, "density_g_per_cm3": 9.6, "volume_Å3_per_atom": 19.8, "magnetic_order": "none", "formation_energy_with_spin_orbit_eV_per_atom": -0.688, "band_gap_with_spin_orbit_eV": 0.0, "states_at_fermi_level_with_spin_orbit_per_eV_per_atom": 0.39, "dimensions_of_bonding": 3, "is_polar": false, "nearest_neighbours_Å": {"Au–Ga": 2.52, "Pt–Ga": 2.55, "Ca–Au": 3.27}, "neighbours": {"Ca": "6 Au (4 at 3.27 and 2 at 3.42 Å), 8 Ga (4 at 3.29 and 4 at 3.47 Å) and 2 Pt at 3.42 Å", "Pt": "4 Ga at 2.55 Å, 4 Au at 3.03 Å and 4 Ca at 3.42 Å [distorted cuboctahedron]", "Au1": "4 Ga at 2.55 Å, 4 Pt at 3.03 Å and 4 Ca at 3.42 Å [distorted cuboctahedron]", "Au2": "5 Ga (1 at 2.52 and 4 at 2.62 Å) and 4 Ca at 3.27 Å", "Ga1 and Ga2": "4 Au at 2.62 Å, 4 Ga at 3.03 Å and 4 Ca at 3.47 Å [distorted cuboctahedron]", "Ga3": "3 Au (1 at 2.52 and 2 at 2.55 Å), 2 Pt at 2.55 Å and 4 Ca at 3.29 Å"}, "lowest_mixture_of_other_formulas": [{"formula": "CaAu2Ga2", "space_group": "P4/nmm", "share_of_atoms": 0.375, "formation_energy_eV_per_atom": -0.605, "structure_is_by_analogy": true}, {"formula": "CaAu2Ga", "space_group": "Pnma", "share_of_atoms": 0.3, "formation_energy_eV_per_atom": -0.683, "structure_is_from": "OQMD"}, {"formula": "Ca2Pt3Ga5", "space_group": "Ibam", "share_of_atoms": 0.25, "formation_energy_eV_per_atom": -0.875, "structure_is_by_analogy": true}, {"formula": "PtGa2", "space_group": "Fm-3m", "share_of_atoms": 0.075, "formation_energy_eV_per_atom": -0.63, "structure_is_from": "the Materials Project"}], "energy_above_that_mixture_meV_per_atom": 21}, "structure": {"cell": {"a": 4.281, "c": 10.806}, "sites": [["Ca", "2g", 0, 0.5, 0.2468], ["Pt", "1a", 0, 0, 0], ["Au", "1b", 0.5, 0.5, 0], ["Au", "2g", 0, 0.5, 0.6396], ["Ga", "1c", 0.5, 0.5, 0.5], ["Ga", "1d", 0, 0, 0.5], ["Ga", "2g", 0, 0.5, 0.8725]], "relaxed_in": "r²SCAN", "before_relaxation": {"source": "a calculated one from the Alexandria database", "space_group": "P-4m2", "cell": {"a": 4.234, "c": 11.375}, "sites": [["Ca", "2g", 0, 0.5, 0.2444], ["Pt", "1a", 0, 0, 0], ["Au", "1b", 0.5, 0.5, 0], ["Au", "2g", 0, 0.5, 0.6455], ["Ga", "1c", 0.5, 0.5, 0.5], ["Ga", "1d", 0, 0, 0.5], ["Ga", "2g", 0, 0.5, 0.8696]]}}, "notes_on_the_results": {"notes": ["DFT reaches this structure both by itself and after a learned potential has taken the relaxation's first steps. No distortion of lower symmetry was looked for, except any that an order of spins or orbitals brings, so the crystal may be unstable against one.", "No lower state came from starting with parallel spins."]}, "run_times": {"relaxation_and_ground_state": ["The learned potential PET-MAD, first guess at the structure, which DFT may not use (10 atoms): 16 s on 4 vCPUs (AMD EPYC).", "Our DFT code, r²SCAN single point, 6 runs (10 atoms): from 12 s (192 k-points, light settings) to 32 s (432 k-points) on 4 vCPUs (AMD EPYC), summing to 2.2 min.", "Our DFT code, r²SCAN relaxation, 2 runs (10 atoms): 14 s (196 k-points, 6 steps) and 20 s (432 k-points, 5 steps) on 16 vCPUs (AMD EPYC).", "Our DFT code, r²SCAN relaxation, 2 runs (10 atoms, 100 k-points): 16 s (2 steps) and 30 s (8 steps) on 4 vCPUs (AMD EPYC).", "Our DFT code, r²SCAN single point with band energies (10 atoms, 256 k-points, bands at 130 k-points): 21 s on 16 vCPUs (AMD EPYC).", "Our DFT code, r²SCAN single point with density of states (10 atoms, 147 k-points, 1,176-point k-mesh for the density of states): 15 s on 16 vCPUs (AMD EPYC).", "Our DFT code, r²SCAN+SOC single point with density of states (10 atoms, 147 k-points, 1,176-point k-mesh for the density of states): 52 s on 16 vCPUs (AMD EPYC).", "Together these used 46 vCPU-minutes."]}}